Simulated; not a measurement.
{"material": "amorphous Al₅₄Si₂₆Hf₂₀ oxynitride with 28% N", "family": "amorphous high-κ oxides", "design": {"base": "Al", "second": "Si", "second_percent": 26, "third": "Hf", "third_percent": 20, "fourth": null, "fourth_percent": 0, "nitrogen": 28}, "nominal_atomic_percent": {"Al": 21.45, "Hf": 7.94, "N": 16.88, "O": 43.4, "Si": 10.33}, "method": "One cell of this glass, which learned potentials quenched from the melt and DFT then relaxed. One cell's values scatter about the glass's. Springs kept the hot anions from pairing. So fast a quench leaves more disorder than a real glass has, and the composition may really crystallise or unmix. VASP then calculated the cells in r²SCAN+rVV10 at one k-point, without spin. A cell counts as relaxed if no force is over 0.15 eV/Å. A learned potential proposes how the ions follow a strain or a field, and directions in which it slides are pinned. That can leave one cell's modulus a fifth too high. The moduli are Voigt's averages, an upper bound. Neighbours are counted within 1.32 times the cation's usual distance to its three nearest anions, and their means are over the cations. The mean bond length averages each kind of bond's median. The formation energy is from the elements' crystals and molecules, whose runs had their own cutoff and k-meshes, with no correction. The electrons' responses are plain r²SCAN's. The spectrum is of independent electrons on a finer mesh, with the empty bands raised by HSE06's shift. Tauc's line is fitted where α is 30,000 to 200,000 per cm, and no gap is given where it ends well below the cells' lowest transitions. The index is at 633 nm, from ε∞ in a finite field, with that spectrum's dispersion.", "check_against_measurements": {"summary": "Against measurements on dense films and bulk glasses of oxides and oxynitrides, this method's mean error, and its root-mean-square error in a change, were: density 1% low and 5% (45 cases); Young's modulus 18% low and 21% (29 cases); index 1% high and 3% (34 cases); dielectric constant κ 3% low and 37% (76 cases); Tauc gap 13% low and 23% (31 cases, and 1 with no value). Over amorphous materials of all sorts, they were 1% high and 2% for 50 bond lengths, and 1% high and 13% for 53 coordination numbers. No formation energy or thermal conductivity was compared.", "properties": {"density": {"bar": "met", "least_change_taken_as_resolved": "12%"}, "Young's modulus": {"bar": "missed, with an error in a change of 21% (23% among films), against a bar of 11% and 64% for predicting no change", "least_change_taken_as_resolved": "26%"}, "refractive index": {"bar": "missed, with an error in a change of 4.1% among films, against a bar of 3.5% and 19% for predicting no change", "least_change_taken_as_resolved": "7%"}, "dielectric constant κ": {"bar": "missed, with an error in a change of 37% (45% among films), against a bar of 15% and 90% for predicting no change", "least_change_taken_as_resolved": "57%"}, "Tauc gap": {"bar": "missed, with an error in a change of 23%, against a bar of 9% and 39% for predicting no change", "least_change_taken_as_resolved": "26%"}, "mean bond length": {"bar": "missed, with an error in a change of 2.7% among films, against a bar of 2% and 22% for predicting no change", "least_change_taken_as_resolved": "4%"}, "mean coordination number": {"bar": "missed, with an error in a change of 13% (15% among films), against a bar of 10% and 69% for predicting no change", "least_change_taken_as_resolved": "17%"}}}, "atoms_in_the_cell": {"Al": 23, "Hf": 8, "N": 17, "O": 45, "Si": 10}, "density_g_per_cm3": 4.315, "youngs_modulus_gpa": 146.204, "mean_coordination": 4.634, "mean_bond_length_angstrom": 1.877, "formation_energy_ev_per_atom": -2.655, "static_dielectric_constant": 8.965, "refractive_index": 1.828, "tauc_gap_ev": 4.899, "bulk_modulus_gpa": 115.13, "shear_modulus_gpa": 56.741, "electronic_dielectric_constant": 3.255, "hse06_gap_between_levels_at_gamma_ev": 3.998, "failures": [], "structure_from_the_learned_potential": {"cubic_cell_side_angstrom": 10.821, "positions_angstrom": {"Al": [[1.778, 1.102, 4.864], [9.509, 10.152, 5.474], [5.36, 8.272, 3.372], [5.975, 5.67, 6.993], [7.298, 3.225, 0.143], [7.355, 6.586, 4.603], [0.681, 6.524, 8.859], [8.229, 9.255, 2.85], [6.472, 3.822, 2.957], [10.645, 2.058, 9.487], [7.637, 1.35, 4.358], [0.119, 4.824, 0.556], [2.937, 6.923, 7.3], [4.663, 0.213, 4.166], [0.198, 2.329, 2.517], [2.124, 4.423, 6.602], [1.167, 4.282, 3.579], [5.611, 0.802, 9.426], [6.518, 10.64, 6.721], [8.973, 6.503, 7.239], [6.433, 1.003, 1.555], [7.728, 5.684, 1.633], [4.373, 5.318, 4.519]], "Hf": [[6.761, 8.976, 0.113], [7.94, 2.796, 7.474], [9.794, 7.52, 0.517], [9.618, 4.393, 5.129], [5.017, 2.451, 6.02], [2.122, 8.062, 10.778], [0.864, 9.761, 2.151], [9.026, 10.227, 8.789]], "N": [[10.588, 0.683, 1.993], [9.836, 8.251, 2.756], [7.217, 6.926, 7.501], [9.039, 6.503, 5.274], [6.087, 0.806, 5.198], [4.293, 9.283, 4.428], [6.533, 4.402, 1.254], [7.871, 10.53, 1.418], [9.253, 4.531, 7.233], [0.717, 6.407, 10.687], [2.712, 9.754, 1.267], [0.364, 8.97, 0.413], [10.792, 9.951, 7.443], [2.173, 8.241, 6.158], [9.79, 1.628, 7.898], [5.44, 8.839, 1.698], [7.887, 3.662, 9.314]], "O": [[1.72, 1.139, 6.85], [3.561, 1.32, 5.043], [7.087, 8.174, 3.852], [5.738, 7.984, 9.621], [1.753, 5.516, 7.875], [8.237, 2.706, 5.37], [9.85, 0.615, 10.266], [5.633, 9.292, 7.292], [10.642, 7.338, 7.443], [8.683, 2.302, 0.896], [8.766, 8.643, 9.922], [4.853, 0.518, 2.361], [5.04, 10.486, 10.711], [4.553, 6.669, 3.317], [1.776, 10.228, 4.222], [2.15, 7.751, 8.784], [8.252, 10.222, 6.753], [7.582, 5.233, 3.449], [8.499, 10.594, 4.101], [9.498, 6.144, 9.141], [2.161, 7.829, 3.426], [0.179, 5.905, 3.798], [10.651, 0.761, 5.385], [2.756, 5.13, 3.387], [5.857, 6.038, 5.29], [6.164, 1.859, 10.814], [1.553, 1.981, 9.244], [10.49, 3.813, 9.876], [6.964, 2.089, 2.91], [7.719, 7.424, 1.176], [4.005, 1.074, 8.576], [6.32, 1.411, 7.662], [4.683, 6.786, 7.658], [6.092, 3.92, 6.992], [10.503, 8.629, 5.216], [9.406, 5.475, 1.131], [1.555, 2.356, 3.667], [3.352, 5.482, 5.942], [5.167, 3.695, 4.293], [3.177, 3.085, 7.2], [0.841, 4.099, 5.481], [10.05, 3.399, 3.509], [7.132, 10.56, 9.321], [0.902, 3.792, 1.703], [3.036, 6.736, 1.14]], "Si": [[0.106, 0.763, 7.008], [9.243, 4.552, 8.975], [4.331, 10.04, 1.312], [2.69, 8.886, 4.649], [3.017, 6.607, 2.694], [9.213, 0.771, 1.009], [10.141, 7.252, 4.122], [2.672, 1.788, 8.124], [5.921, 7.894, 8.041], [0.595, 8.564, 6.675]]}}, "structure_relaxed_by_dft": {"cubic_cell_side_angstrom": 10.815, "positions_angstrom": {"Al": [[1.774, 1.102, 4.86], [9.504, 10.16, 5.462], [5.356, 8.254, 3.37], [5.952, 5.677, 6.991], [7.311, 3.233, 0.15], [7.355, 6.589, 4.599], [0.673, 6.513, 8.848], [8.227, 9.258, 2.845], [6.475, 3.81, 2.955], [10.638, 2.058, 9.493], [7.631, 1.359, 4.353], [0.132, 4.817, 0.547], [2.924, 6.908, 7.289], [4.653, 0.208, 4.183], [0.203, 2.321, 2.507], [2.132, 4.401, 6.608], [1.153, 4.259, 3.59], [5.613, 0.81, 9.433], [6.52, 10.649, 6.727], [8.955, 6.518, 7.235], [6.408, 0.983, 1.54], [7.737, 5.68, 1.644], [4.37, 5.311, 4.514]], "Hf": [[6.758, 8.967, 0.102], [7.927, 2.805, 7.472], [9.782, 7.499, 0.486], [9.605, 4.415, 5.116], [5.015, 2.463, 6.01], [2.124, 8.051, 10.759], [0.858, 9.739, 2.158], [9.022, 10.227, 8.78]], "N": [[10.578, 0.664, 2.005], [9.837, 8.252, 2.754], [7.198, 6.933, 7.506], [9.03, 6.537, 5.281], [6.082, 0.811, 5.198], [4.29, 9.269, 4.424], [6.541, 4.408, 1.258], [7.866, 10.527, 1.412], [9.231, 4.552, 7.221], [0.732, 6.397, 10.674], [2.713, 9.722, 1.253], [0.36, 8.953, 0.409], [10.79, 9.949, 7.441], [2.165, 8.218, 6.143], [9.784, 1.628, 7.9], [5.447, 8.815, 1.697], [7.885, 3.678, 9.31]], "O": [[1.731, 1.129, 6.852], [3.556, 1.325, 5.05], [7.084, 8.167, 3.834], [5.7, 8.003, 9.611], [1.744, 5.509, 7.864], [8.225, 2.715, 5.37], [9.847, 0.605, 10.263], [5.617, 9.303, 7.279], [10.626, 7.338, 7.436], [8.714, 2.313, 0.883], [8.752, 8.646, 9.911], [4.85, 0.497, 2.382], [5.086, 10.5, 10.752], [4.534, 6.662, 3.32], [1.778, 10.224, 4.217], [2.13, 7.762, 8.757], [8.249, 10.227, 6.742], [7.608, 5.211, 3.468], [8.481, 10.592, 4.097], [9.495, 6.159, 9.151], [2.146, 7.826, 3.415], [0.165, 5.897, 3.818], [10.655, 0.77, 5.382], [2.738, 5.122, 3.4], [5.856, 6.037, 5.281], [6.181, 1.869, 10.806], [1.552, 1.965, 9.246], [10.493, 3.822, 9.851], [6.96, 2.078, 2.892], [7.722, 7.413, 1.168], [4.009, 1.033, 8.585], [6.32, 1.435, 7.655], [4.666, 6.797, 7.646], [6.078, 3.93, 6.984], [10.504, 8.641, 5.212], [9.408, 5.46, 1.128], [1.561, 2.354, 3.662], [3.367, 5.452, 5.949], [5.173, 3.69, 4.281], [3.193, 3.068, 7.216], [0.841, 4.083, 5.493], [10.069, 3.395, 3.517], [7.122, 10.559, 9.291], [0.904, 3.789, 1.702], [3.031, 6.722, 1.138]], "Si": [[0.111, 0.77, 7.013], [9.239, 4.566, 8.965], [4.329, 10.017, 1.33], [2.686, 8.878, 4.645], [3.002, 6.591, 2.693], [9.211, 0.769, 1.011], [10.135, 7.263, 4.127], [2.681, 1.766, 8.134], [5.903, 7.903, 8.029], [0.598, 8.566, 6.677]]}}, "run_times": ["melt and quench on the learned potential PET-MAD-S 1.6 (with VASP's single points, to correct its pressure), 6 runs (98 to 103 atoms): 7,643 to 10,694 s each on 4 vCPUs (AMD EPYC).", "r²SCAN+rVV10 relaxation in VASP, 6 runs (98 to 103 atoms): 218 to 597 s each on 16 vCPUs (AMD EPYC, Intel Xeon).", "r²SCAN response to a field in VASP, 4 runs (98 to 103 atoms): 652 to 1,849 s each on 16 vCPUs (AMD EPYC, Intel Xeon).", "r²SCAN+rVV10 force constants in VASP, 4 runs (98 to 103 atoms): 373 to 553 s each on 16 vCPUs (AMD EPYC, Intel Xeon).", "r²SCAN+rVV10 elastic constants in VASP, 6 runs (98 to 103 atoms): 556 to 923 s each on 16 vCPUs (AMD EPYC, Intel Xeon).", "HSE06 levels in VASP, 4 runs (98 to 103 atoms): 104 to 179 s each on 16 vCPUs (AMD EPYC, Intel Xeon).", "r²SCAN optical spectrum in VASP, 4 runs (98 to 103 atoms): 537 to 687 s each on 16 vCPUs (AMD EPYC)."]}